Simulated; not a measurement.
{"formula": "CoPdIrO6", "space_group": "P-31c", "property": "orbital make-up of the electronic states", "method": {"name": "r²SCAN+U (U = 2.3 eV on Co), with Löwdin's projections of the states", "program": "our DFT code", "known_error": "In our tests on eleven compounds of Cr to Ni, VASP's U, which acts on other orbitals than our DFT code's, gave the d states 1 to 9 points more of the valence edge, in one made the lowest empty state another band's, and moved the d states' centre up by up to 0.4 eV and the anion's p down by up to 0.6 in the five where those were compared, while another choice of orbitals often changes a share by 10 to 60% of itself."}, "notes": ["Our DFT code projects the states on free atoms' orbitals, made orthogonal by Löwdin's method, and our own script averages over energy, so counts and shares are approximate.", "A shell's centre is the mean energy of the middle 80% of its filled states, over all its element's atoms, and its marks are the means around their 10% and 90% points. Its count includes its share of the bonds, so a formally empty shell has one too.", "What a shell has below the lowest energy that is counted, as in the 2s bands of N, O and F, is left out, so its count can be short.", "Energies are from the Fermi level, and states are counted down to −12 eV. A shell may have gaps between its marks, so its centre is a mean and needn't be a level. Weight in a distant band can pull a mark far out, and the centre too.", "The U lowers the filled states of the shell that it acts on and raises the empty ones, so these figures depend on its size.", "Densities of states are of both spins, and are converged to about 5%, except beside narrow peaks and in dips. Those at the Fermi level are averaged over about 0.1 eV, so beside a steep edge they take in its tail.", "The rest of the states lies in shells that aren't named, such as most elements' outer s, or in no orbital, as between the atoms. Most metals' empty p shells aren't projected on, so their neighbours' counts and shares take in part of that weight.", "These states are calculated without spin–orbit coupling, which would split Ir 5d.", "The remaining notes are on the crystal's structure and ground state.", "The magnetic orders were compared without spin–orbit coupling, which is strong on Ir, and can change which is lowest.", "r²SCAN+U can choose the wrong magnetic order, or give one to a crystal that really has none."], "caution": "The crystal's structure or ground state is in some doubt; see the notes after the results.", "values": {"filled_shells": {"Co 3d": {"electrons_per_atom": 7.1, "centre_eV": -3.06, "lower_mark_eV": -5.8, "upper_mark_eV": -0.9}, "Pd 4d": {"electrons_per_atom": 7.8, "centre_eV": -4.26, "lower_mark_eV": -7.1, "upper_mark_eV": -1.2}, "Ir 5d": {"electrons_per_atom": 6.1, "centre_eV": -4.98, "lower_mark_eV": -7.4, "upper_mark_eV": -0.8}, "O 2p": {"electrons_per_atom": 4.8, "centre_eV": -3.8, "lower_mark_eV": -7.0, "upper_mark_eV": -0.8}}, "states_at_the_fermi_level_per_eV_per_atom": 0.09, "mean_states_per_eV_per_atom_in_ranges_from_the_fermi_level": {"−1.5 to 0 eV": 0.68, "−0.3 to 0 eV": 0.49, "0 to 0.3 eV": 0.1, "0 to 1.5 eV": 0.22}, "shares_at_the_fermi_level_percent": {"O 2p": 57, "Ir 5d": 26, "Co 3d": 8, "Pd 4d": 7, "the rest": 3}, "states_at_the_fermi_level_per_eV_per_atom_of_its_element": {"Co 3d": 0.067, "Pd 4d": 0.053, "Ir 5d": 0.21, "O 2p": 0.077}}, "structure": {"cell": {"a": 5.067, "c": 8.695}, "sites": [["Co", "2b", 0, 0, 0], ["Pd", "2c", "1/3", "2/3", 0.25], ["Ir", "2d", "2/3", "1/3", 0.25], ["O", "12i", 0.0092, 0.3534, 0.6283]], "relaxed_in": "r²SCAN+U (U = 2.3 eV on Co)", "starting_structure": "a calculated one from the Alexandria database"}, "ground_state": {"method": "r²SCAN+U", "program": "our DFT code", "energy_above_hull_meV_per_atom": 84, "magnetic_order": "ferrimagnetic", "kind_of_order_is_decided_in_this_method": false}, "notes_on_the_results": {"notes": ["Within 1.5 eV of the Fermi level the density of states, per eV and atom and averaged over about 0.1 eV, is highest (0.83) at −0.75 eV. Unaveraged, it is under 0.002, as in a gap or a very light band, from about +1.12 to +1.38 eV.", "The remaining notes are on the crystal's structure and ground state.", "The Co and Ir ions lie on a symmetry axis and, by a rough count from the net moment, may have their d level partly filled, and no run started from a Jahn–Teller distortion that alternates from ion to ion. So r²SCAN+U could have missed a gap that needs such a distortion, or an order of the orbitals or charges.", "The electrons with a U may settle in several states, and this is the lowest that a search found in this cell.", "The crystal comes out as a metal with its U, which suits insulators: a U favours moments, and an order of charges or orbitals that would open a gap can be missed.", "Spin–orbit coupling takes the ground state's density of states at the Fermi level from 0.09 to 0.22 per eV per atom."]}, "run_times": {"this_property": ["Our DFT code, r²SCAN+U single point with density of states (18 atoms, 256 k-points, 1,800-point k-mesh for the density of states, spin-polarised): 84 s on 16 vCPUs (Intel Xeon)."]}}